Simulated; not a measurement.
{"formula": "AgIn5Te8", "space_group": "P-42m", "property": "electronic permittivity and Born charges", "method": {"name": "HSE06 perturbation theory, with the ions held, on the structure from r²SCAN+rVV10", "program": "dft", "known_error": "In our tests of HSE06 on 19 crystals without moments, the electronic permittivity was typically 2% from the measured one, and at worst 35% too low."}, "notes": ["Those differ slightly, which adds to the error of any difference between the runs, and can by itself fail a check.", "The structure's stability wasn't tested in HSE06.", "The values leave out spin–orbit coupling.", "The remaining notes are on the crystal's structure and ground state.", "r²SCAN+rVV10 puts Cu's and Ag's filled d levels too high, so such a compound's gap is typically 0.6 to 1.1 eV too narrow, and can close.", "With spin–orbit coupling a gap in r²SCAN+rVV10 is usually too narrow, so it needn't be nearer the real one than the gap without."], "caution": "Some of these results are doubtful; see the notes after them.", "values": {"electronic_permittivity": null, "refractive_index": null, "principal_refractive_indices": null, "birefringence": null, "reflectance_below_the_gap": null, "electronic_polarisability_Å3_per_formula_unit": null, "electronic_permittivity_tensor": null, "born_charges_e": null}, "structure": {"cell": {"a": 6.23, "c": 12.595}, "sites": [["Ag", "1a", 0, 0, 0], ["In", "1b", 0.5, 0.5, 0.5], ["In", "4m", 0, 0.5, 0.244], ["Te", "4n", 0.2232, 0.2232, 0.3877], ["Te", "4n", 0.2727, 0.2727, 0.8883]], "relaxed_in": "r²SCAN+rVV10", "starting_structure": "a calculated one from the Materials Project"}, "ground_state": {"method": "r²SCAN+rVV10", "program": "dft", "energy_above_hull_meV_per_atom": 0, "magnetic_order": "none"}, "notes_on_the_results": {"notes": ["The numbers that follow are only as calculated, and are too unsure to count as results. The response to a field didn't converge with the k-points of our usual mesh, and no finer one was run.", "Electronic permittivity ε∞, with the ions held: 8.02 in the plane of a and b and 7.99 along c, with a mean of 8.01. Well below the gap and above the vibrations, the mean gives a refractive index of 2.830, and the birefringence is 0.005, with the lower index for a field along c.", "Born charges in e, as means over directions: Ag +1.03, In1 +2.76, In2 +2.80 (principal values +2.53, +2.83 and +3.03), Te1 −2.09 (principal values −2.66, −2.50 and −1.11), Te2 −1.65 (principal values −2.60, −1.53 and −0.83).", "Where the gap without exact exchange is narrow or closed, as it is here, HSE06's electronic permittivity can be far off."]}, "run_times": {"this_property": ["HSE06 single point (14 atoms, 16 k-points): 27 s on 16 vCPUs (AMD EPYC).", "HSE06 DFPT permittivity and Born charges with their ground state (14 atoms, 16 k-points): 19 min on 32 vCPUs (AMD EPYC).", "r²SCAN DFPT permittivity and Born charges with their ground state (14 atoms, 16 k-points): 1.8 min on 16 vCPUs (AMD EPYC).", "r²SCAN DFPT permittivity and Born charges with their ground state (14 atoms, 72 k-points, further k-points of its own for the field's response): 8 s on one H100 GPU.", "Together these used 11 vCPU-hours and 8 s of an H100."]}}